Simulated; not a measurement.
{"formula": "LiBaAs", "space_group": "P-6m2", "property": "Seebeck coefficient against doping and temperature", "of": {"carriers": "holes"}, "method": {"name": "Boltzmann equation at a constant relaxation time, on HSE06's bands with spin–orbit coupling, as our own script fitted them to its levels and r²SCAN's", "program": "The DFT code and BoltzTraP2 26.3.1", "known_error": "In our tests on 16 doped crystals with gaps under 1 eV in r²SCAN, it missed 66 measured coefficients by 20 μV/K in the median, and nine in ten by under 70."}, "notes": ["Each mass is that of one parabolic band with as many holes and the same conductivity or Seebeck coefficient.", "The values without an axis are for grains of all orientations side by side.", "While one sign of carrier conducts, the coefficient depends on how the relaxation time changes with energy, and not on its length. The second set of values has scattering in proportion to the density of states, which in doped crystals missed measurements by more, nearly always falling short, and sometimes had the wrong sign.", "The highest power factor is sought among the dopings of 10¹⁷ to 10²¹ per cm³ that give the coefficient the carriers' own sign, and leave the Fermi level within 0.5 eV of the gap.", "Doping only moves the Fermi level in the static crystal's bands, which is crude at 10²¹ per cm³. Phonon drag and polarons are left out, and whether the crystal can be so doped or so heated isn't calculated.", "The remaining notes are on the crystal's structure and ground state.", "A real form can lie above another if it is made at high pressure or temperature. DFT can also misrank two forms, as r²SCAN puts rutile above anatase, and hcp Co above bcc."], "caution": "The crystal's structure or ground state is in some doubt; see the notes after the results.", "values": {"net_doping_per_cm3": [1e+18, 1e+19, 1e+20, 1e+21], "seebeck_coefficient_microvolt_per_K": {"300 K": [423, 235, 100, 37], "600 K": [548, 353, 181, 74], "900 K": [629, 434, 249, 114]}, "seebeck_coefficient_with_scattering_by_density_of_states_microvolt_per_K": {"300 K": [352, 163, 28, -15], "600 K": [454, 258, 87, -13], "900 K": [519, 329, 143, 7]}, "seebeck_coefficient_by_axis_microvolt_per_K": {"a": {"300 K": [456, 273, 143, 56], "600 K": [609, 414, 233, 106], "900 K": [690, 495, 305, 152]}, "c": {"300 K": [417, 228, 88, 22], "600 K": [530, 335, 161, 47], "900 K": [602, 407, 221, 82]}}, "conductivity_over_relaxation_time_1e18_per_ohm_m_s": {"300 K": [0.097, 0.94, 7.4, 38], "600 K": [0.072, 0.71, 6.1, 34], "900 K": [0.052, 0.51, 4.7, 30]}, "conductivity_over_relaxation_time_by_axis_1e18_per_ohm_m_s": {"a": {"300 K": [0.022, 0.22, 2.5, 25], "600 K": [0.024, 0.24, 2.5, 23], "900 K": [0.024, 0.23, 2.3, 21]}, "c": {"300 K": [0.25, 2.4, 17, 63], "600 K": [0.17, 1.6, 13, 56], "900 K": [0.11, 1.1, 9.4, 48]}}, "undoped_seebeck_coefficient_microvolt_per_K": {"600 K": -208, "900 K": -86}, "undoped_seebeck_coefficient_with_scattering_by_density_of_states_microvolt_per_K": {"600 K": -754, "900 K": -492}, "undoped_seebeck_coefficient_by_axis_microvolt_per_K": {"a": {"600 K": -320, "900 K": -120}, "c": {"600 K": -169, "900 K": -70}}, "undoped_conductivity_over_relaxation_time_1e18_per_ohm_m_s": {"600 K": 3.7e-05, "900 K": 0.0035}, "undoped_conductivity_over_relaxation_time_by_axis_1e18_per_ohm_m_s": {"a": {"600 K": 1.4e-05, "900 K": 0.0016}, "c": {"600 K": 8.3e-05, "900 K": 0.0071}}, "undoped_carriers_of_each_sign_per_cm3": {"600 K": 200000000000000.0, "900 K": 2.9e+16}, "fermi_level_below_the_valence_band_top_eV": {"300 K": [-0.06, 0.01, 0.11, 0.31], "600 K": [-0.19, -0.07, 0.07, 0.28], "900 K": [-0.37, -0.19, 0.0, 0.24]}, "conductivity_mass_in_electron_masses": {"300 K": [0.29, 0.3, 0.38, 0.75], "600 K": [0.39, 0.4, 0.46, 0.82], "900 K": [0.54, 0.55, 0.6, 0.95]}, "seebeck_mass_in_electron_masses": {"300 K": [0.58, 0.6, 0.78, 1.2], "600 K": [0.76, 0.78, 0.87, 1.3], "900 K": [0.97, 0.97, 1.0, 1.4]}, "highest_power_factor_over_relaxation_time_1e10_W_per_m_K2_s": {"300 K": 7.5, "600 K": 22, "900 K": 39}, "doping_at_that_power_factor_per_cm3": {"300 K": 1e+20, "600 K": 2e+20, "900 K": 7e+20}, "seebeck_coefficient_at_that_power_factor_microvolt_per_K": {"300 K": 100, "600 K": 132, "900 K": 131}, "gap_of_these_bands_eV": 1.2}, "structure": {"cell": {"a": 4.506, "c": 4.571}, "sites": [["Li", "1a", 0, 0, 0], ["Ba", "1d", "1/3", "2/3", 0.5], ["As", "1e", "2/3", "1/3", 0]], "relaxed_in": "r²SCAN+rVV10", "starting_structure": "a calculated one from the Materials Project"}, "ground_state": {"method": "r²SCAN+rVV10", "program": "dft", "energy_above_hull_meV_per_atom": 44, "magnetic_order": "none"}, "notes_on_the_results": {"notes": ["The bands are r²SCAN's, corrected by a fit to HSE06's own levels at 63 k-points. Near the edges the fit misses a point that is left out of it by about 1 meV, on average.", "The bands have a gap of 1.20 eV, against a gap of 0.97 eV in r²SCAN with spin–orbit coupling.", "Within 0.3 eV of their top, the valence bands have maxima at Γ (one valley), at A (one valley, 0.09 eV lower) and at A (one valley, 0.27 eV lower). Valleys with a barrier of under 15 meV between them count as one. Where two bands cross, the interpolation can make the crossing look like a valley.", "The sums count the calculated bands' states within 1.2 eV of the band edges, with BoltzTraP2's limit on the Fermi function's argument (fd._FD_XMAX) set to 60. For the second set, our script finds the mean squared velocity at each energy in bins of 0.005 meV, on up to eight randomly shifted k-meshes.", "BoltzTraP2 interpolated the bands from 142 k-points that symmetry leaves distinct, and misses further points near the edges by about 1 meV. As a check, the sums were repeated with those further points in the interpolation, with other random shifts. That changes the given tables of Seebeck coefficients and conductivities by 2% or less, with a coefficient's size taken as at least 86 μV/K and at most 500.", "The undoped values hang on the gap, and the coefficient above all on the assumption that electrons and holes have the same relaxation time. At 600 and 900 K they hold only for a perfect crystal, since a real one's defects can outnumber so few carriers. At 300 K so few carriers cross the gap that they aren't given.", "The remaining notes are on the crystal's structure and ground state.", "The crystal lies 44 meV per atom above another structure of this formula, one built by analogy with a form of LiBaP, in space group P6_3/mmc.", "At its size, the gap in r²SCAN+rVV10 is typically 20 to 40% too narrow, by our tests, and can be under half the real one."]}, "run_times": {"this_property": ["r²SCAN single point, 2 runs (3 atoms): 7 s (5×5×5 k-mesh) and 7 s (8×8×8 k-mesh) on 4 vCPUs (AMD EPYC).", "r²SCAN single point with band energies, 2 runs (3 atoms, 7×7×7 k-mesh): 7 s (bands at 3 k-points) and 11 s (bands at 133 k-points) on 4 vCPUs (AMD EPYC).", "r²SCAN+SOC single point with band energies, 6 runs (3 atoms, 7×7×7 k-mesh): from 10 s (bands at 20 k-points) to 19 s (bands at 76 k-points) on 4 vCPUs (AMD EPYC), summing to 78 s.", "Gaussian-process model of a hybrid's correction to the bands, 3 runs: 1 s each on 4 vCPUs (AMD EPYC), summing to 3 s.", "HSE06+SOC single point with band energies, 2 runs (3 atoms, 5×5×5 k-mesh, light settings): 56 s (bands at 28 k-points) and 56 s (bands at 20 k-points) on 16 vCPUs (AMD EPYC).", "BoltzTraP2, band interpolation and Boltzmann transport, 2 runs (3 atoms, 8 bands): 44 s (142 irreducible k-points) and 52 s (174 irreducible k-points) on 4 vCPUs (AMD EPYC).", "BoltzTraP2, band interpolation and search for valleys (3 atoms, 8 bands, 142 irreducible k-points): 16 s on 4 vCPUs (AMD EPYC).", "Together these used 45 vCPU-minutes."]}}